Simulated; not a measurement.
{"formula": "AgIrF5", "space_group": "C2/c", "property": "band gap and magnetic moments under pressure", "method": {"name": "r²SCAN, from cells of slightly less and more volume with the shape and atoms relaxed, at 0 K", "program": "The DFT code (and the DFT code for the ground state's spin–orbit coupling)", "known_error": "In our tests of r²SCAN on nine mostly stiff crystals without moments, the gap's dE/d ln V was on average 1.0 eV from the measured one and its dE/dP 7 meV per GPa, though a soft crystal's error per GPa can be many times that, and those tests say nothing of a magnet's slopes."}, "notes": ["The slopes leave out spin–orbit coupling, which can change them.", "The remaining notes are on the crystal's structure and ground state.", "The magnetic orders were compared without spin–orbit coupling, which is strong on Ir, and can change which is lowest.", "r²SCAN can choose the wrong magnetic order, or give one to a crystal that really has none."], "caution": "Some of these results are doubtful; see the notes after them.", "structure": {"cell": {"a": 8.687, "b": 6.869, "c": 7.46, "beta": 109.7}, "sites": [["Ag", "4e", 0, 0.478, 0.25], ["Ir", "4a", 0, 0, 0], ["F", "4e", 0, 0.1065, 0.25], ["F", "8f", 0.0686, 0.2631, 0.9772], ["F", "8f", 0.2217, 0.0839, 0.6223]], "relaxed_in": "r²SCAN", "starting_structure": "a calculated one from the Alexandria database"}, "values": {"gap_slope_with_pressure_meV_per_GPa": -45.1, "gap_slope_with_log_volume_eV": 1.15, "least_direct_gap_slope_with_log_volume_eV": 1.02, "log_moment_slope_with_log_volume": 0.45, "hydrostatic_bulk_modulus_GPa": 25.4}, "ground_state": {"method": "r²SCAN", "program": "The DFT code, and the DFT code for spin–orbit coupling, in r²SCAN's locally collinear form", "energy_above_hull_meV_per_atom": 22, "band_gap_eV": 0.62, "band_gap_with_spin_orbit_eV": 0.62, "magnetic_order": "antiferromagnetic"}, "notes_on_the_results": {"notes": ["With 2% less and more volume (steps of 0.02 in ln V), and the shape and atoms relaxed, in the same magnetic order, the pressure changes by +0.56 and −0.45 GPa, which is a bulk modulus of 25.4 GPa. Each 1% of volume changes a by 0.63%, b by 0.35% and c by 0.19%, and the angles too.", "The r²SCAN gap changes by −22 meV when squeezed and by +24 meV when stretched, so dE/d ln V is 1.15 eV and dE/dP is −45.1 meV per GPa.", "The least direct gap changes by −20 meV when squeezed and by +21 meV when stretched, so its dE/d ln V is 1.02 eV and its dE/dP is −40.2 meV per GPa.", "The integral of the spin density's size, which is 0.15 μB per atom, changes by −0.87% when squeezed and by +0.92% when stretched, so d ln m/d ln V is 0.45.", "Its elastic constants didn't settle whether the structure is mechanically stable, and these results are for it with its symmetry kept.", "The remaining notes are on the crystal's structure and ground state.", "The crystal lies 22 meV per atom above another structure of this formula, one built by analogy with a form of AgGeF₅, in space group C2/c too but with its atoms arranged differently.", "Without a U, the gap in r²SCAN of a compound with moments on an open d shell can be several times too narrow.", "Spin–orbit coupling takes the ground state's largest spin moment from 0.47 to 0.32 μB.", "The two runs' gaps are 0.64 eV with the coupling and 0.64 eV without it, and the gap that is given adds that change to the ground state's own. With the coupling, single spins ended up to 18° from their starting order and axis, so its changes include that.", "With spin–orbit coupling, Ir's spin density can point many ways within each atom, and r²SCAN has no unique form for that. The run with it takes the locally collinear form, which follows the spin's direction at each point. The gap and Ir's spin can depend strongly on that choice, and on the code. The projected form, which is the DFT code's default and takes only the spin along one axis, tends to give narrower gaps, and the multicollinear form wider ones. None is known to be the most accurate."]}, "run_times": {"this_property": ["r²SCAN relaxation in a fixed cell, 9 runs (14 atoms, 192 k-points, spin-polarised): from 22 s (3 steps) to 90 s (5 steps) on 16 vCPUs, summing to 6.6 min.", "r²SCAN single point with band energies, 3 runs (14 atoms, 192 k-points, bands at 91 k-points, spin-polarised): 26 to 64 s each on 16 vCPUs (Intel Xeon), summing to 2.2 min.", "Together these used 2.3 vCPU-hours."]}}